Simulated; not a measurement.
{"formula": "Y2ZrIr3", "space_group": "P6_3/mmc", "property": "Mössbauer parameters", "of": {"nucleus": "193Ir"}, "method": {"name": "r²SCAN", "program": "dft", "known_error": "These runs use's own PAW data, which differ from the ground state's."}, "notes": ["Spin–orbit coupling is left out, which can move the gradients at and beside Ir. In our tests it moved some heavy elements' by next to nothing, and Bi's in Bi₂Se₃ by over half."], "structure": {"cell": {"a": 5.705, "c": 8.268}, "sites": [["Y", "4f", "1/3", "2/3", 0.0613], ["Zr", "2a", 0, 0, 0], ["Ir", "6h", 0.825, 0.65, 0.25]], "relaxed_in": "r²SCAN", "starting_structure": "a guess, made by putting other elements into another crystal's structure, and relaxing or resizing it with learned potentials"}, "values": {"sites": {"Ir": {"isomer_shift_mm_per_s": 1.17, "quadrupole_splitting_mm_per_s": 4.15, "Vzz_1e21_V_per_m2": 26.9, "asymmetry": 0.08, "Vzz_axis": "along c"}}}, "ground_state": {"method": "r²SCAN", "program": "dft", "energy_above_hull_meV_per_atom": 0, "magnetic_order": "none"}, "notes_on_the_results": {"notes": ["The parameters are for atoms at rest. Velocities are for the γ ray of 73 keV. The splitting has the sign of eQVzz, for the ground level's tabulated quadrupole moment Q of +751 mb (Stone, IAEA, INDC(NDS)-0833, 2021).", "By Löwdin's projections in the DFT code, Ir's d orbitals hold 8.03 electrons, and dxy + dx²−y² − (dxz + dyz)/2 − dz² is −0.08, with z along the axis of Vzz. These counts move charge from anions to cations, so they compare only between sites with like neighbours, and to about 0.03 electron. A positive imbalance makes Vzz more positive, but uneven p orbitals, which aren't counted, often outweigh it.", "The isomer shift is against Ir metal, from the density at the nucleus by a straight line that is fitted to the measured shifts of 7 sites. So few sites make the known error itself unsure, and five of them are complex ions, which we calculated in salts of our own choice."]}, "run_times": {"this_property": ["r²SCAN single point with electric field gradients (12 atoms, 968 k-points): 1.7 min on 4 vCPUs (Intel Xeon).", "r²SCAN single point with electric field gradients on a coarser k-mesh as a check (12 atoms, 486 k-points): 24 s on 4 vCPUs (Intel Xeon).", "r²SCAN single point (12 atoms, 486 k-points): 52 s on 4 vCPUs (AMD EPYC).", "Together these used 12 vCPU-minutes."]}}